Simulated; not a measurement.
{"formula": "LaInSn2Br8", "space_group": "P2/m", "property": "band gap", "method": {"name": "HSE06, without phonons or spin–orbit coupling, but for the values that name the coupling", "program": "dft", "known_error": "In our tests on 31 oxides and halides of Zn, Cd, Ga, In, Ge, Sn or Sb, HSE06's gap was nearly always narrower than the measured one, by 0.55 eV on average."}, "notes": ["HSE06's band edges were sought on its k-mesh, at points where the ground state's bands lie at or near their edges, and where its own levels pointed to a narrower gap. So a place that symmetry doesn't fix is usually taken from those bands, and is only rough.", "The change that spin–orbit coupling makes to the gap is from HSE06 made self-consistent with it.", "Coordinates of k are in the reciprocal axes of the conventional cell."], "values": {"band_gap_eV": 2.43, "gap_type": "indirect", "valence_top_at": "zone-boundary point k = (0, 0.5, 0)", "conduction_bottom_at": "near k = (0.17, 0, −0.05)", "least_direct_gap_eV": 2.84, "least_direct_gap_at": "zone-boundary point k = (0, 0.5, 0)", "band_gap_with_spin_orbit_eV": 2.37, "least_direct_gap_with_spin_orbit_eV": 2.75}, "structure": {"cell": {"a": 6.819, "b": 8.991, "c": 7.127, "beta": 90.87}, "sites": [["La", "1a", 0, 0, 0], ["In", "1b", 0, 0.5, 0], ["Sn", "2l", 0.5, 0.2569, 0.5], ["Br", "2m", 0.2376, 0, 0.6564], ["Br", "2n", 0.2622, 0.5, 0.6295], ["Br", "4o", 0.2616, 0.2327, 0.1498]], "relaxed_in": "r²SCAN+rVV10", "starting_structure": "a calculated one from the Alexandria database"}, "ground_state": {"method": "r²SCAN+rVV10", "program": "dft", "energy_above_hull_meV_per_atom": 92, "band_gap_eV": 1.99, "band_gap_with_spin_orbit_eV": 1.93, "magnetic_order": "none"}, "run_times": {"this_property": ["HSE06 single point with band energies, 2 runs (12 atoms): 11 s (24 k-points, bands at 7 k-points) and 15 s (8 k-points, bands at 2 k-points) on 16 vCPUs.", "HSE06+SOC single point with band energies (12 atoms, 8 k-points, bands at 2 k-points): 80 s on 16 vCPUs (Intel Xeon).", "Together these used 28 vCPU-minutes."]}}